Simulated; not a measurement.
{"property": "capture of carriers at a defect's level", "host": "Hf₀.₅Zr₀.₅O₂ in hafnia's polar orthorhombic form, with Hf and Zr in alternate (001) planes", "formula": "HfZrO4", "space_group": "Pc", "defect": "C on a site of O next to W on a site of Hf", "symbol": "C_O–W_Hf", "level": "(-1/-2)", "lies_on": "site 1 of O's 4 kinds (1 Hf and 2 Zr at a mean 2.11 Å in the crystal)", "method": "Every value is calculated by DFT, and not measured, in our plane-wave PAW DFT code. Each is under its method's name: the screened hybrid HSE06; DD-r²SCAN, which is r²SCAN with a share of 1/ε∞ = 0.205 of unscreened exact exchange; the middle-range hybrid HISS; or plain r²SCAN, whose gap is too narrow. The cell has 144 sites, on r²SCAN's lattice, with one mean-value k-point and smooth cutoffs centred on 510 eV (HSE06 and HISS) and 540 eV (DD-r²SCAN and r²SCAN). Each charge's start came from a search of many sites, shapes and spins in r²SCAN and HSE06, on an earlier build. HSE06 relaxed those starts. To find two states that a downhill path joins, one charge's structure is then given the other charge and relaxed. Each method relaxed both states at those spins, and followed each along the line through the minima, with closed shells kept unpolarised. Lower electronic states were searched for at both minima's structures, and not at the other points. The points take a looser SCF tolerance than the default, which moved a test's energy by under 0.2 meV. Where the carrier leaves its orbital on the defect, the difference of the two curves is extended as a straight line. Levels have Kumagai and Oba's correction (Phys. Rev. B 89, 195205), and count from that method's own band edges. The ions beyond the cell are added, as a second vibration that a point charge displaces, to the relaxation energies, Huang–Rhys factors, light, barriers and cross-sections. Cross-sections follow Alkauskas, Yan and Van de Walle (Phys. Rev. B 90, 075202), on each method's anharmonic curves. All take HSE06's electron–phonon coupling with the bands within 26 meV of the edge, uncorrected for the cell's charge, and a point charge's Sommerfeld factor at HSE06's harmonic mean mass. That analysis is by our own code. There is no spin–orbit coupling, dispersion term, vibrational entropy or narrowing of the gap by vibrations.", "lab_check": {"result": "This kind missed most of the marks that were set before it was compared with measurements. Only its levels passed. The figures are HSE06's, mostly for Si, Ge and GaN, and no gate oxide or silicon nitride was checked.", "levels": "Passed in HSE06 and DD-r²SCAN, and missed in the other two. 55 of 57 were found, and missed by 0.13 eV on average (10% of the gap), and by up to 0.67. DD-r²SCAN's missed by 0.13, HISS's by 0.18 and r²SCAN's by 0.28. Differences within a host missed by 0.14 eV, which is 90% of their mean size, though those over 0.2 eV had the right sign in 93% of pairs. The only three in oxides (Ga₂O₃ and ZnO) were all about 0.4 eV too shallow (34 to 71% of their depth). HSE06's gaps of GaN and AlN are 8% too narrow, and the other hybrids' 5 to 16% too wide. Oxides' gaps may be further off.", "relaxation_energies": "Missed. 20 were too large by 0.17 eV on average (53% of the measured mean), as an offset and not a factor, and the other hybrids' were larger still. In GaN about 0.07 eV of that comes from how the measured ones are defined. Changes within a host were good to 28%, and those over 0.1 eV had the right sign in 96% of pairs. Ten phonon energies were 37% too low, largely as they leave out the ions beyond the cell.", "light": "Missed. All 16 energies were too low, by 0.45 eV on average (17%; DD-r²SCAN's missed by 12% and HISS's by 11%) and by up to 1.3 in ZnO, though changes over 0.2 eV within a host all had the right sign. Ten widths in GaN were within 11% on average, but their order was unreliable.", "cross_sections": "Missed badly. 30 of 44 got a value. The 16 that release under three times their relaxation energy were off by a median factor of 10, and by up to 10⁵. The other 14 were off by a median factor of about 6,000, and by up to 10¹⁰ or more, nearly all too low, as were all 7 at attractive centres.", "barriers": "Missed. The cross-sections' own had a value for only 11, which missed by 0.02 eV on average, or as much as their size. Of the 16 classical barriers on the curves, 8 were under 0.1 eV, and the rest were 0.12 to 2.3 eV. So a high barrier or a small cross-section here doesn't show that the real capture is slow."}, "known_error": "A random sample, of 69 levels of 25 defects, was repeated in HSE06 in a cell about twice as large, at one k-point. In gaps over 2 eV the levels moved by 0.3% of the gap on average, the relaxation energies by 1.5% of their mean and the barriers by 5% of theirs. In narrower gaps those were 1.3%, 7% and 27%, the last mostly in a few cases. Cross-sections typically moved under twofold, but at worst by over 10⁵ (in Ge). By the later, fuller set of those repeats, about one in nine distances between the minima, and one in seven Huang–Rhys factors, moved by 10% or more. Searching 26 crossings in all coordinates changed their barriers by about 20% of their mean, and lowered 5 by over 0.1 eV. In a small cell, VASP's HSE06 repeated 172 sums of the two relaxation energies to 0.3% of their mean in the wider gaps, and to 0.5% in the narrower. In one more it ended in another electronic state, and was 55% higher. A barrier that rests on an extended curve is rough. Searching 61 defects again, with three times the random moves, found a lower state at 7 of their 183 stable charges (4%).", "definitions": "Q is the mass-weighted distance along the straight line from the higher charge's minimum (x = 0) to the lower's (x = 1). A charge's relaxation energy is its energy at the other's structure above its own minimum. Its phonon energy is from the cell's curvature along Q about that minimum, and its Huang–Rhys factor counts the phonons in its relaxation. A barrier on the curves is the least classical energy at which the two states meet, with the carrier at its band's edge. Tunnelling or a crossing off the line can make a real activation energy far lower, and a repulsive centre's field adds to it. Marcus's is (released − λ)²/4λ, for the mean relaxation energy λ, where the two are within twofold. A capture is inverted if it releases more than the final charge's relaxation energy. Light's energies are vertical ones, between the level and that band's edge. They're given where they lie in the gap and both charges keep the carrier on the defect, and don't show that it glows. A width is at half height, for a Gaussian. It takes one vibration along the line for all those in the cell, and so is narrower than they would give wherever soft and stiff ones both take part. A cross-section is for direct capture by many phonons alone, into one final structure, and is the coefficient over √(3kT/m), with the density-of-states mass. It leaves out capture through excited or hydrogen-like states, other vibrations, Auger capture and light, so a real one can be far larger. The carrier is taken to be in its band, though many oxides trap holes by themselves. A host's atom between the sites, with an empty site beside it, has sometimes just swung aside by about 1 Å, with its bonds whole. A small v is a vacancy.", "notes_with_values_in_HSE06_unless_they_name_another_method": ["In this host HSE06 traps a hole with no defect, about 0.35 eV from its band's edge. So a defect binds one only by as much as its level is deeper than that.", "Some of these results are doubtful; see the notes after them."], "band_gap_eV": {"HSE06": 5.62, "DD-r²SCAN": 6.33, "HISS": 6.49, "r²SCAN": 4.47}, "level_above_valence_band_eV": {"HSE06": 5.01, "DD-r²SCAN": 5.48, "HISS": 5.79, "r²SCAN": 4.16}, "distance_between_the_minima_u½Å": {"HSE06": 2.13, "DD-r²SCAN": 2.11, "HISS": 1.92, "r²SCAN": 2.1}, "longest_move_of_an_atom_Å": {"HSE06": 0.15, "DD-r²SCAN": 0.15, "HISS": 0.15, "r²SCAN": 0.14}, "part_of_each_relaxation_energy_from_ions_beyond_the_cell_eV": 0.29, "states": [{"charge": -1, "net_spin_μB": 1, "structure_in_HSE06": "One C lies on a 3-fold site of O, with 1 W at 1.79 Å, 2 Zr at 2.15 to 2.22 Å and 2 O at 2.59 to 2.73 Å. One W lies 0.36 Å from a 7-fold site of Hf, with 1 C at 1.79 Å and 5 O at 2.02 to 2.35 Å. Those two atoms are 1.79 Å apart.", "relaxation_energy_eV": {"HSE06": 0.9, "DD-r²SCAN": 0.93, "HISS": 0.94, "r²SCAN": 0.81}, "phonon_energy_meV": {"HSE06": 34, "DD-r²SCAN": 35, "HISS": 38, "r²SCAN": 32}, "Huang_Rhys_factor": {"HSE06": 22.0, "DD-r²SCAN": 22.0, "HISS": 20.0, "r²SCAN": 20.0}}, {"charge": -2, "net_spin_μB": 0, "structure_in_HSE06": "One C lies on a 3-fold site of O, with 1 W at 1.80 Å, 2 Zr at 2.11 to 2.16 Å and 1 O at 2.70 Å. One W lies 0.41 Å from a 7-fold site of Hf, with 1 C at 1.80 Å and 5 O at 2.10 to 2.33 Å. Those two atoms are 1.80 Å apart.", "relaxation_energy_eV": {"HSE06": 0.8, "DD-r²SCAN": 0.82, "HISS": 0.86, "r²SCAN": 0.68}, "phonon_energy_meV": {"HSE06": 32, "DD-r²SCAN": 33, "HISS": 37, "r²SCAN": 29}, "Huang_Rhys_factor": {"HSE06": 19.0, "DD-r²SCAN": 20.0, "HISS": 19.0, "r²SCAN": 17.0}}], "electron_capture": {"reaction": "C_O–W_Hf(-1) + e⁻ → C_O–W_Hf(-2)", "centre": "repulsive", "energy_released_eV": {"HSE06": 0.61, "DD-r²SCAN": 0.85, "HISS": 0.7, "r²SCAN": 0.3}, "barrier_on_the_curves_eV": {"HSE06": 0.01, "DD-r²SCAN": 0.0, "HISS": 0.01, "r²SCAN": 0.06}, "Marcus's_barrier_eV": {"HSE06": 0.02, "DD-r²SCAN": 0.0, "HISS": 0.01, "r²SCAN": 0.07}, "absorbed_light_that_frees_the_carrier_eV": {"HSE06": 1.51, "DD-r²SCAN": 1.78, "HISS": 1.64, "r²SCAN": 1.11}, "direct_multiphonon_cross_section_at_300_K_cm²": {"HSE06": 7.1e-17, "DD-r²SCAN": 1.2e-16, "HISS": 6.4e-17, "r²SCAN": 1.3e-17}, "its_range_among_the_hybrids_in_decades": 0.3, "in_HSE06": {"coupling_eV_per_u½Å": 0.023, "coupling_taken_at": "C_O–W_Hf(-2)", "Sommerfeld_factor_at_300_K": 0.015, "coefficient_at_300_K_cm³_per_s": 6.2e-10, "cross_section_cm²": {"150 K": 2.3e-17, "450 K": 1.1e-16}, "its_activation_energy_near_300_K_eV": 0.03}}, "hole_capture": {"reaction": "C_O–W_Hf(-2) + h⁺ → C_O–W_Hf(-1)", "centre": "attractive", "energy_released_eV": {"HSE06": 5.01, "DD-r²SCAN": 5.48, "HISS": 5.79, "r²SCAN": 4.16}, "barrier_on_the_curves_eV": {"HSE06": "over 2.5", "DD-r²SCAN": "over 2.5", "HISS": "over 2.5", "r²SCAN": "over 2.5"}, "Marcus's_barrier_eV": {"HSE06": "over 2.5", "DD-r²SCAN": "over 2.5", "HISS": "over 2.5", "r²SCAN": "over 2.5"}, "emitted_light_eV": {"HSE06": 4.11, "DD-r²SCAN": 4.56, "HISS": 4.86, "r²SCAN": 3.35}, "its_width_at_0_K_eV": {"HSE06": 0.5, "DD-r²SCAN": 0.51, "HISS": 0.52, "r²SCAN": 0.48}, "absorbed_light_that_frees_the_carrier_eV": {"DD-r²SCAN": 6.3}, "doubts_on_the_cross_section": "In HSE06 the capture releases over three times its relaxation energy, where one vibration gives far too little, and other routes usually take over. An attractive centre often captures much faster through its hydrogen-like states.", "direct_multiphonon_cross_section_at_300_K_cm²": {"HSE06": "under 1e-24", "DD-r²SCAN": "under 1e-24", "HISS": "under 1e-24", "r²SCAN": "under 1e-24"}, "in_HSE06": {"coupling_eV_per_u½Å": 0.01, "coupling_taken_at": "C_O–W_Hf(-1)", "Sommerfeld_factor_at_300_K": 18.0}}, "agreement_between_methods": {"the_level_lies": {"in the gap's upper half": "HSE06, DD-r²SCAN, HISS and r²SCAN"}, "the_lower_barrier_on_the_curves_is": {"the electron's": "HSE06, DD-r²SCAN, HISS and r²SCAN"}, "the_electron's_capture_is": {"not inverted": "HSE06, HISS and r²SCAN", "inverted": "DD-r²SCAN"}, "the_hole's_capture_is": {"inverted": "HSE06, DD-r²SCAN, HISS and r²SCAN"}, "range_of_λ_among_the_hybrids_as_percent_of_its_mean": 6}, "atoms_in_HSE06": {"orbital_that_takes_the_carrier": "By Löwdin's projections at x = 0.5 and one k-point, which can make like atoms differ, it has 67% on W1 (mostly d) and 9% on Zr2 (mostly d), and 2% on the half of the atoms that is furthest from the defect.", "bonds_and_near_distances_that_change_most_Å_from_-1_to_-2": ["O2–Zr4 3.049 → 2.888", "Zr3–O4 2.211 → 2.109", "O1–W1 2.023 → 2.100", "O7–W1 2.799 → 2.868", "Zr2–O8 2.195 → 2.261", "Zr2–O9 2.120 → 2.182"], "columns": "atom | place at x = 0, in Å from the defect's middle | move to x = 1, in Å | moments at x = 0 and 1, in μB | Bader charges likewise", "nearest_atoms": ["C1 | 0.18 0.41 0.77 | -0.04 -0.02 0.08 | -0.05 0.00 | -1.45 -1.52", "W1 | -0.18 -0.41 -0.77 | 0.08 -0.03 0.04 | 0.83 0.00 | 2.27 1.97", "O1 | -1.24 1.02 -1.75 | 0.03 0.03 0.03 | 0.04 0.00 | -1.34 -1.34", "O2 | 1.36 0.48 -1.87 | -0.04 0.08 -0.09 | 0.04 0.00 | -1.35 -1.35", "O3 | -1.72 -1.57 0.15 | -0.03 -0.01 0.01 | 0.03 0.00 | -1.36 -1.36", "Zr1 | -0.72 2.20 1.55 | 0.00 -0.01 0.00 | -0.01 0.00 | 2.64 2.60", "O4 | 0.92 -2.02 0.24 | -0.05 -0.14 0.05 | 0.03 0.00 | -1.36 -1.36", "Zr2 | 1.99 -0.62 1.53 | -0.05 -0.02 -0.06 | 0.01 0.00 | 2.65 2.52", "O5 | 0.73 -1.96 -2.28 | 0.01 0.01 -0.01 | 0.01 0.00 | -1.38 -1.39", "O6 | 2.83 1.09 0.78 | 0.01 0.02 0.00 | 0.00 0.00 | -1.37 -1.38", "O7 | -2.05 -1.72 -2.40 | 0.00 -0.01 -0.01 | 0.00 0.00 | -1.34 -1.34", "O8 | 1.44 0.38 3.40 | 0.01 0.00 0.02 | 0.00 0.00 | -1.38 -1.38", "Zr3 | -0.68 -2.92 1.47 | -0.02 0.00 0.01 | 0.01 0.00 | 2.74 2.72", "Zr4 | -0.66 2.06 -3.53 | 0.01 -0.04 0.04 | 0.01 0.00 | 2.74 2.73", "O9 | 3.36 -1.61 2.81 | 0.01 0.00 -0.01 | 0.00 0.00 | -1.39 -1.40"]}, "curves_in_HSE06": {"columns": "x | Q in u½Å | the cell's energy in eV above its own minimum, of C_O–W_Hf(-1) | of C_O–W_Hf(-2). Brackets mark a point that the curve leaves out, as one charge's electrons are changing their state there or before it, and a dash one that wasn't obtained.", "points": ["-2.06 | -4.39 | 2.598 | –", "-1.51 | -3.22 | 1.400 | (2.635)", "-0.99 | -2.11 | 0.600 | (1.777)", "-0.48 | -1.02 | 0.140 | 1.053", "0.00 | 0.00 | 0.000 | 0.510", "0.25 | 0.53 | 0.038 | 0.294", "0.50 | 1.07 | 0.153 | 0.134", "0.75 | 1.60 | 0.345 | 0.034", "1.00 | 2.13 | 0.614 | 0.000", "1.51 | 3.21 | 1.403 | 0.150", "2.01 | 4.28 | 2.505 | 0.612", "2.51 | 5.35 | 3.931 | 1.410", "3.02 | 6.44 | 5.750 | 2.610"]}, "host_crystal": {"primitive_cell_Å": ["0.0000 5.0511 0.0000", "-0.0077 0.0000 5.0781", "5.2654 0.0000 -0.0080"], "supercell_matrix": [[-2, 1, -1], [1, -2, -1], [-1, -2, 1]], "nearest_image_Å": 12.5, "means_over_directions_in_r²SCAN": {"optical_permittivity": 4.88, "static_permittivity": 23.6, "mean_longitudinal_optical_phonon_meV": 83}, "masses_of_one_band_and_valley_in_HSE06": {"electron": {"density_of_states": 1.8, "harmonic_mean": 1.8}, "hole": {"density_of_states": 2.5, "harmonic_mean": 1.7}}}, "notes_on_the_results": {"notes_with_values_in_HSE06_unless_they_name_another_method": ["This C_O–W_Hf(-2) lies 0.17 eV above the lowest that was found at that charge, which lies on site 3 of O's 4 kinds (2 Hf and 2 Zr at a mean 2.19 Å in the crystal). The level between the two charges' lowest states, which needs a change of site, is at 4.84 eV from the valence band's edge."]}, "run_times": ["HSE06 relaxation and search for lower electronic states in our DFT code, 4 runs (144 atoms): 35 to 63 s each on one H100.", "HSE06 in our DFT code: both charges' relaxations, the points of both curves, and the searches for lower electronic states (144 atoms): 302 s on one H100.", "HSE06 relaxation of the perfect supercell, and band edges in the primitive cell, in our DFT code (144 atoms): 24 s on one H200.", "HSE06 electron–phonon couplings with the band edges in our DFT code (144 atoms): 156 s on one H100.", "DD-r²SCAN in our DFT code: both charges' relaxations, the points of both curves, and the searches for lower electronic states (144 atoms): 329 s on one H100.", "DD-r²SCAN relaxation of the perfect supercell, and band edges in the primitive cell, in our DFT code (144 atoms): 24 s on one H200.", "HISS in our DFT code: both charges' relaxations, the points of both curves, and the searches for lower electronic states (144 atoms): 388 s on one H100.", "HISS relaxation of the perfect supercell, and band edges in the primitive cell, in our DFT code (144 atoms): 34 s on one H200.", "r²SCAN in our DFT code: both charges' relaxations, the points of both curves, and the searches for lower electronic states (144 atoms): 1,553 s on 32 vCPUs (AMD EPYC 9755).", "r²SCAN relaxation of the perfect supercell, and band edges in the primitive cell, in our DFT code (144 atoms): 17 s on 32 vCPUs (AMD EPYC)."]}